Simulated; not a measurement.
{"material": "amorphous In₅₉Sn₄₁ oxide", "nominal_atomic_percent": {"In": 21.81, "O": 63.03, "Sn": 15.16}, "how_its_cells_were_made": "The learned potential PET-MAD-S 1.6 cooled 6 melts of about 100 atoms (starting temperature 3400 to 4000 K) at 79 to 250 K/ps, with its pressure corrected to DFT's, to 45% of their starting temperature, and then to 300 K in a few ps. VASP, in r²SCAN+rVV10 without spin, then relaxed each glass's atoms and volume at 0 K. Springs kept the hot anions from pairing. So fast a quench leaves more disorder than a real glass has, and the composition may really crystallise or unmix.", "cell": "Number 1 of 6. One cell's values scatter about the glass's.", "atoms_in_the_cell": {"In": 22, "O": 63, "Sn": 15}, "structure": {"method": "A learned potential's quench, last relaxed in r²SCAN+rVV10 by our DFT code.", "cubic_cell_side_angstrom": 10.971, "positions_angstrom": {"In": [[5.64, 0.66, 0.64], [3.51, 10.69, 3.84], [1.44, 2.4, 5.82], [6.01, 6.58, 6.94], [9.2, 8.02, 7.11], [4.13, 2.96, 3.68], [0.21, 8.36, 9.66], [8.48, 2.24, 0.46], [2.95, 10.24, 9.66], [10.22, 4.91, 6.98], [4.98, 7.31, 2.16], [5.46, 3.89, 0.63], [7.6, 2.99, 7.87], [6.95, 4.69, 4.45], [0.55, 10.82, 1.38], [9.45, 10.15, 4.17], [6.67, 1.04, 3.49], [5.91, 8.7, 9.87], [1.81, 6.42, 1.6], [3.38, 8.44, 7.05], [10.56, 5.23, 10.22], [9.62, 6.7, 3.99]], "O": [[9.65, 4.04, 1.0], [8.88, 6.43, 10.82], [8.72, 4.85, 3.33], [6.52, 8.23, 0.85], [4.82, 8.89, 3.54], [0.45, 6.98, 3.13], [3.88, 8.24, 9.14], [6.16, 5.43, 2.18], [1.52, 0.86, 7.41], [4.75, 0.85, 2.62], [6.74, 2.26, 1.58], [8.46, 7.34, 2.41], [10.0, 9.79, 7.93], [10.58, 2.68, 7.22], [5.71, 2.18, 7.41], [10.54, 6.78, 8.34], [2.89, 3.29, 7.3], [10.02, 9.62, 2.25], [1.26, 4.39, 1.6], [3.05, 7.09, 3.11], [1.51, 1.77, 1.58], [2.51, 9.73, 5.55], [3.8, 3.47, 1.7], [3.96, 6.1, 7.65], [10.93, 8.72, 5.29], [1.65, 9.15, 8.14], [5.15, 2.2, 10.25], [9.3, 9.08, 10.46], [7.67, 10.88, 0.34], [2.85, 1.64, 4.55], [2.34, 7.09, 5.83], [4.15, 4.71, 4.83], [8.62, 1.13, 4.0], [8.43, 3.72, 5.98], [10.57, 0.64, 9.99], [7.4, 9.88, 3.12], [6.96, 10.13, 8.66], [1.4, 9.61, 10.89], [10.86, 2.88, 4.31], [4.23, 0.16, 8.09], [5.77, 10.87, 5.22], [8.21, 9.05, 5.53], [3.6, 4.25, 10.02], [5.41, 8.6, 6.59], [1.04, 4.59, 5.95], [9.12, 4.49, 8.76], [3.71, 6.55, 0.67], [6.1, 2.87, 4.31], [9.93, 1.4, 1.68], [7.52, 7.43, 8.22], [1.79, 9.86, 2.96], [6.55, 4.81, 7.9], [0.79, 3.54, 9.93], [9.2, 6.33, 5.9], [8.21, 1.78, 9.46], [6.49, 6.69, 4.91], [7.3, 4.34, 10.87], [4.61, 10.08, 10.88], [10.72, 0.44, 5.41], [5.76, 6.5, 9.89], [8.07, 1.03, 6.9], [2.48, 1.57, 9.82], [1.14, 6.6, 10.58]], "Sn": [[2.35, 3.14, 0.34], [8.12, 5.52, 1.51], [8.26, 9.13, 1.35], [3.78, 6.26, 9.71], [1.71, 8.18, 4.18], [6.39, 8.88, 4.73], [8.77, 10.77, 9.41], [0.57, 1.88, 8.85], [10.91, 2.99, 2.34], [9.36, 1.99, 5.58], [6.12, 0.22, 7.15], [2.89, 5.17, 6.22], [7.58, 5.76, 9.38], [4.06, 2.23, 8.55], [0.7, 10.14, 6.65]]}}, "density": {"method": "The volume that VASP's r²SCAN+rVV10 gave after the learned potential's quench.", "known_error": "It was 4% from the measured density (root mean square) in 45 oxide glasses and dense films.", "g_per_cm3": 6.68}, "thermal_conductivity": {"method": "Calculated by the harmonic theory of Allen and Feldman, in r²SCAN+rVV10 without spin, by our plane-wave PAW DFT code. That relaxed the cell's atoms again at its volume, to 0.003 eV/Å, and found its force constants by perturbation theory, at 500 eV and Γ. They were interpolated to 4×4×4 wavevectors, with the long-ranged forces of the Born charges. A mode's diffusivity sums its couplings to the others by the heat flux, and we gave that sum's delta function a Gaussian's standard deviation of 1 meV, which is four spacings of the lower half of the modes. The modes have Bose–Einstein statistics, and the structure is frozen at every temperature. Anharmonicity, the long free paths of sound waves, any electrons' heat and a film's interfaces are left out.", "known_error": "It usually reads low, and it failed its check on films. For about 55 bulk oxide glasses at room temperature, it gave a median 0.8 of the measured value, and 0.65 to 1.1 for eight in ten. About a quarter of those were measured as diffusivities, which we multiplied by our own heat capacities. For 19 oxide and nitride films the median was 0.8 too, but that range was 0.5 to 1.6, and it predicted the changes between one laboratory's films no better than assuming none. In–Zn and In–Ga–Zn oxides read 0.45 to 0.75, and no oxide of Hf or Zr could be checked. Other temperatures are nearly unchecked, and the cold values can be much lower still, as Si₃N₄'s was at 100 K.", "cautions": ["Some of these results are doubtful; see the notes after them."], "at_300_k_w_per_m_k": 0.778, "along_x_y_and_z_at_300_k_w_per_m_k": [0.765, 0.759, 0.81], "by_temperature_w_per_m_k": {"100 K": 0.439, "150 K": 0.573, "200 K": 0.667, "250 K": 0.732, "300 K": 0.778, "400 K": 0.834, "500 K": 0.864, "600 K": 0.882}, "notes_on_the_results": {"cautions": ["In this cell, some interpolated modes away from Γ are imaginary, and are left out."]}}, "dielectric_response": {"method": "Perturbation theory in r²SCAN+rVV10 by our DFT code, on a shifted 2×2×2 mesh, with the ions' part from the harmonic modes at Γ. One soft mode can dominate that part in a cell.", "known_error": "These weren't themselves checked against measurements. In 356 oxide cells both constants were a median 2% above those of a method in VASP, whose static constant erred by about 25% against measured oxides. That one was 1.6 to 1.8 times too high for five of nine films with much La or Zr, and only 0.4 to 0.6 of the four highest measured constants, those of Nb₂O₅, SrTa₂O₆, LaLuO₃ and a bismuth borate.", "electronic_dielectric_constant": 4.41, "static_dielectric_constant": 18.6, "mean_born_charges_e": {"In": 3.32, "O": -2.11, "Sn": 4.01}}, "notes_on_the_results": {"remarks": ["3 of the 6 melts showed Bragg peaks at first, and ended amorphous only when cooled again, faster."]}, "run_times": ["r²SCAN+rVV10 relaxation, perturbation theory with a field and Allen–Feldman sums in our DFT code (100 atoms): 637 s on 16 vCPUs (AMD EPYC)."]}